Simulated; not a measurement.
{"material": "amorphous SiO₂/largely crystalline HfO₂ with an oxide layer of 50% Gd and 50% Nb", "family": "dipole layers between amorphous silica and largely crystalline hafnia", "design": {"dopant": "Nb", "codopant": "Gd", "share": 50}, "added_cations_1e14_per_cm2": {"Gd": 3.63, "Nb": 3.63}, "method": "Learned potentials made this structure. NEP89 quenched the two films, and PET-MAD relaxed them, and then, with every mass set to 25 u, melted the middle of the stack at 5000 K, held it at 3200 K for 4.5 ps, cooled it to 1400 K in 9 ps and then to 100 K, and relaxed it. r²SCAN in VASP at 420 eV (PAW, Γ point, dipole correction) then relaxed it for up to 12 steps, towards 0.12 eV/Å. Atoms tagged 0 stayed where the potentials put them, and those tagged 2 moved as one body. A threshold shift is the vacuum step of a blank, which is the same stack with a layer of HfO₂, less this stack's. The learned potential is poor for open 4f shells, so it melted Y in place of Gd, and only the DFT relaxation tells the two apart. There Gd is trivalent, with its 4f electrons held in the core, so their levels are left out of the gap. Our DFT code has no PAW file of Eu, Gd or Yb with 4f in the core, so VASP calculated these cells. The undoped ones are our DFT code's.", "check_against_measurements": "This method missed its check: for six elements, differences between mean shifts were 0.32 V off, where 0.25 was allowed and predicting no change gives 0.44. That supports a large change's direction, and not its size. The other quantities are unchecked. Measured with Gd alone, in other stacks: about −0.35 V from a cap of unknown dose, though +0.11 V without the gate's silicon overlayer (Caraveo-Frescas et al., Applied Physics Letters, 2012). No measured shift was compared for Nb.", "limits": "There is no silicon channel, gate metal or fixed charge, and the layer was put at the interface by hand. The potentials have no explicit long-range electrostatics. PET-MAD's energies favour large dipoles more than r²SCAN's do, so it probably exaggerates differences between layers. The slab's free faces can set its gap. The melt's height is fixed by an assumed volume for each oxide, which the added thickness mostly repeats.", "note": "This is one small glass. Its step scatters from glass to glass by 0.6 to 1.2 V, depending on the layer, so only the mean of many is a prediction. A state's shares are of its weight inside VASP's PAW spheres, and another division would give other shares.", "zero_of_the_shifts": "The blank only adds HfO₂ to HfO₂, which should shift nothing, yet its vacuum step lies 0.26 ± 0.05 V from that of the stack with no layer, for an unknown cause. So the zero of these shifts is unsure by about that much, and those from the blank were mostly more negative than the measured ones. This layer's mean shift is negative from the blank and positive from the stack with no layer, so the calculation doesn't show which way it moves a threshold.", "threshold_shift_of_all_cells_V": {"mean": -0.213, "standard_error": 0.074, "cells": 127, "mean_from_the_stack_with_no_layer": 0.05}, "r2SCAN": {"vacuum_step_hafnia_less_silica_eV": -2.15, "slab_gap_eV": 2.681, "highest_filled_state_shares": {"O": 0.95, "Si": 0.01, "Hf": 0.0, "Gd": 0.04, "Nb": 0.0}, "lowest_empty_state_shares": {"O": 0.16, "Si": 0.0, "Hf": 0.05, "Gd": 0.01, "Nb": 0.79}, "threshold_shift_V": 0.226, "largest_force_left_eV_per_angstrom": 0.153, "dopants": {"Gd": {"effective_coordination_number": 5.07, "oxygen_bond_angstrom": 2.278, "share_of_its_oxygens_on_Si": 0.67, "share_of_its_oxygens_on_Hf": 0.24}, "Nb": {"effective_coordination_number": 5.12, "oxygen_bond_angstrom": 1.978, "share_of_its_oxygens_on_Si": 0.45, "share_of_its_oxygens_on_Hf": 0.4}}, "Si_O_Si_bridges": 39, "oxygens_on_one_Si": 18, "O_O_bonds": 0}, "structure_from_the_learned_potentials": {"cell_angstrom": [10.5, 10.5, 30.0], "elements": "O O O O O Si O Si O O O O Si O Si O Si O Si O O O O Si O Si Si Si O Si O O O Si O Si Si O Si Si O O Si O O Si O Si O O O O O O O Si Si O O O O Si O O O O O O Si O O Si O O O O Hf O Hf Hf Hf Hf O O O O O O O Hf O O O O O O Hf O Hf Hf O O O O O O Hf O O O O Hf O Hf O O O Hf O Hf O O O O Hf O O O O O Hf Hf Hf O O Hf Hf O O Hf O Hf Hf Hf O O O O Gd O O Nb O O O O O Nb Nb O O O Gd Nb Gd Gd O O", "tags": "111010001010100110011111111010010001111111010010001100111010000001000010112111222221212221211121221211112122112121212222221122122212111112112112111111111111111111111111", "positions_angstrom": [[3.234, 2.053, 10.024], [2.13, 7.982, 10.247], [5.494, 6.5, 11.174], [7.817, 4.798, 8.243], [7.388, 7.531, 12.429], [1.522, 1.25, 6.492], [5.402, 3.393, 7.986], [4.64, 0.647, 6.623], [4.606, 9.281, 12.531], [2.52, 8.545, 5.672], [4.448, 4.465, 10.068], [1.077, 5.396, 6.973], [4.217, 0.828, 9.636], [9.558, 6.74, 8.204], [8.636, 4.002, 7.086], [9.507, 1.088, 9.729], [4.11, 7.452, 16.303], [3.071, 0.876, 6.378], [10.462, 2.067, 8.845], [1.277, 6.026, 13.067], [6.131, 5.035, 17.378], [7.679, 6.962, 9.792], [2.255, 3.193, 12.193], [10.257, 6.144, 13.586], [9.223, 5.03, 12.927], [7.653, 5.265, 16.562], [3.697, 9.447, 13.864], [1.106, 8.886, 6.389], [6.953, 4.289, 11.514], [4.436, 5.568, 5.991], [0.708, 10.421, 5.929], [0.988, 1.031, 11.445], [4.964, 9.688, 5.989], [10.241, 6.297, 6.785], [1.336, 2.779, 5.886], [5.808, 10.03, 11.725], [5.385, 4.872, 11.343], [4.038, 0.391, 14.543], [1.893, 2.349, 10.915], [8.623, 4.151, 11.682], [4.675, 4.787, 12.799], [9.244, 4.91, 10.362], [2.011, 4.146, 6.519], [7.015, 8.217, 14.772], [1.316, 8.785, 8.016], [4.153, 4.334, 8.471], [0.788, 3.004, 9.908], [5.995, 3.208, 6.462], [0.04, 7.7, 6.006], [4.352, 5.691, 7.612], [7.171, 5.269, 15.038], [8.879, 4.183, 16.825], [7.597, 3.036, 6.356], [9.241, 5.176, 6.117], [3.153, 10.134, 9.628], [9.816, 1.124, 11.364], [6.748, 7.502, 10.955], [9.753, 3.099, 7.828], [6.279, 8.989, 10.566], [5.626, 4.54, 5.597], [3.855, 8.33, 7.911], [4.02, 8.399, 6.281], [4.667, 7.1, 5.545], [5.421, 1.825, 5.857], [1.115, 1.322, 8.037], [5.282, 0.795, 10.87], [2.792, 3.655, 7.872], [5.012, 0.698, 8.207], [2.661, 8.774, 8.933], [3.067, 4.83, 5.477], [3.777, 3.25, 15.532], [8.626, 5.834, 9.172], [2.643, 1.094, 17.064], [5.637, 5.475, 20.847], [2.259, 2.004, 24.522], [2.129, 5.141, 17.062], [4.015, 9.586, 20.451], [5.524, 8.256, 20.264], [7.509, 8.402, 24.095], [2.257, 5.816, 23.0], [0.508, 8.403, 24.098], [0.509, 3.151, 24.097], [7.509, 6.929, 22.707], [9.171, 0.333, 20.868], [0.508, 9.653, 22.513], [0.237, 5.418, 18.641], [0.509, 1.68, 22.707], [5.76, 7.257, 24.521], [0.509, 4.403, 22.514], [5.944, 6.642, 19.034], [9.256, 9.696, 24.468], [7.714, 0.105, 18.693], [2.154, 5.57, 20.632], [0.393, 7.927, 18.752], [9.257, 2.004, 24.521], [5.555, 0.169, 16.988], [4.009, 8.402, 24.098], [7.507, 1.679, 22.707], [5.975, 1.354, 18.829], [5.758, 5.815, 22.999], [7.603, 5.48, 19.314], [0.422, 2.783, 18.727], [5.432, 7.73, 17.236], [4.255, 8.261, 14.876], [2.258, 7.255, 24.523], [9.304, 8.311, 20.66], [5.757, 0.566, 22.997], [9.258, 7.255, 24.522], [5.948, 0.289, 20.787], [2.508, 8.304, 20.037], [4.006, 4.401, 22.516], [0.62, 9.3, 20.318], [7.508, 9.652, 22.511], [2.02, 6.669, 18.652], [4.006, 9.652, 22.514], [4.056, 5.763, 18.764], [2.256, 9.697, 24.471], [2.258, 0.566, 22.998], [0.509, 6.93, 22.708], [9.258, 0.567, 22.996], [5.758, 2.006, 24.522], [5.758, 4.447, 24.473], [5.503, 2.966, 20.208], [9.529, 5.65, 20.906], [7.508, 3.151, 24.098], [4.008, 1.679, 22.708], [8.274, 6.694, 17.086], [4.008, 6.928, 22.711], [7.506, 4.402, 22.514], [2.255, 4.446, 24.474], [7.32, 3.925, 20.459], [9.258, 5.816, 22.998], [7.551, 9.419, 20.414], [5.311, 2.599, 17.273], [9.247, 3.036, 20.704], [2.148, 1.585, 19.136], [3.856, 4.259, 20.356], [9.258, 4.445, 24.471], [0.488, 0.269, 18.959], [9.317, 1.571, 19.276], [5.759, 9.697, 24.47], [0.461, 4.184, 20.367], [9.222, 6.8, 19.215], [4.008, 3.151, 24.098], [9.825, 7.725, 13.289], [10.328, 5.923, 15.229], [7.605, 2.603, 18.886], [0.967, 3.462, 15.306], [5.944, 6.479, 13.907], [4.023, 0.62, 19.161], [4.232, 5.915, 15.676], [0.293, 4.593, 16.484], [2.175, 9.251, 13.515], [6.962, 10.334, 12.817], [9.1, 2.561, 11.838], [2.193, 0.247, 20.876], [2.203, 2.967, 20.685], [4.192, 1.292, 16.199], [4.246, 4.313, 17.067], [2.807, 7.767, 17.155], [7.547, 8.049, 18.907], [3.333, 3.372, 18.526], [0.982, 8.688, 11.929], [8.279, 9.128, 13.631], [7.336, 8.946, 16.794], [2.645, 4.401, 13.784], [8.78, 9.889, 15.186], [9.518, 10.196, 12.109]]}, "structure_after_r2SCAN": {"cell_angstrom": [10.5, 10.5, 30.0], "elements": "O O O O O Si O Si O O O O Si O Si O Si O Si O O O O Si O Si Si Si O Si O O O Si O Si Si O Si Si O O Si O O Si O Si O O O O O O O Si Si O O O O Si O O O O O O Si O O Si O O O O Hf O Hf Hf Hf Hf O O O O O O O Hf O O O O O O Hf O Hf Hf O O O O O O Hf O O O O Hf O Hf O O O Hf O Hf O O O O Hf O O O O O Hf Hf Hf O O Hf Hf O O Hf O Hf Hf Hf O O O O Gd O O Nb O O O O O Nb Nb O O O Gd Nb Gd Gd O O", "tags": "111010001010100110011111111010010001111111010010001100111010000001000010112111222221212221211121221211112122112121212222221122122212111112112112111111111111111111111111", "positions_angstrom": [[3.196, 2.129, 9.982], [2.225, 7.911, 10.221], [5.525, 6.617, 11.169], [7.817, 4.798, 8.243], [7.424, 7.782, 12.269], [1.522, 1.25, 6.492], [5.402, 3.393, 7.986], [4.64, 0.647, 6.623], [4.743, 9.333, 12.452], [2.52, 8.545, 5.672], [4.474, 4.533, 10.054], [1.077, 5.396, 6.973], [4.15, 0.882, 9.59], [9.558, 6.74, 8.204], [8.636, 4.002, 7.086], [9.528, 1.135, 9.783], [4.007, 7.752, 16.16], [3.071, 0.876, 6.378], [10.462, 2.067, 8.845], [1.114, 6.344, 12.867], [6.07, 5.361, 17.19], [7.636, 6.979, 9.697], [2.24, 3.51, 12.042], [10.145, 6.306, 13.588], [9.177, 5.142, 12.949], [7.602, 5.581, 16.357], [3.712, 9.689, 13.654], [1.106, 8.886, 6.389], [6.921, 4.375, 11.538], [4.436, 5.568, 5.991], [0.708, 10.421, 5.929], [1.008, 1.275, 11.517], [4.964, 9.688, 5.989], [10.241, 6.297, 6.785], [1.336, 2.779, 5.886], [5.857, 10.155, 11.566], [5.368, 4.976, 11.335], [4.036, 0.674, 14.242], [1.879, 2.527, 10.863], [8.583, 4.238, 11.718], [4.598, 4.978, 12.76], [9.232, 4.989, 10.408], [2.011, 4.146, 6.519], [6.886, 8.571, 14.604], [1.316, 8.785, 8.016], [4.153, 4.334, 8.471], [0.766, 3.101, 9.829], [5.995, 3.208, 6.462], [0.04, 7.7, 6.006], [4.352, 5.691, 7.612], [7.099, 5.67, 14.847], [8.75, 4.431, 16.638], [7.597, 3.036, 6.356], [9.241, 5.176, 6.117], [3.095, 10.175, 9.603], [9.858, 1.254, 11.408], [6.75, 7.64, 10.822], [9.753, 3.099, 7.828], [6.258, 9.107, 10.378], [5.626, 4.54, 5.597], [3.855, 8.33, 7.911], [4.02, 8.399, 6.281], [4.667, 7.1, 5.545], [5.421, 1.825, 5.857], [1.115, 1.322, 8.037], [5.218, 0.914, 10.815], [2.792, 3.655, 7.872], [5.012, 0.698, 8.207], [2.661, 8.774, 8.933], [3.067, 4.83, 5.477], [3.725, 3.534, 15.315], [8.626, 5.834, 9.172], [2.584, 1.374, 16.826], [5.55, 5.756, 20.614], [2.169, 2.277, 24.252], [2.097, 5.34, 16.932], [3.92, 9.873, 20.203], [5.419, 8.563, 20.04], [7.419, 8.675, 23.825], [2.167, 6.088, 22.73], [0.418, 8.676, 23.828], [0.419, 3.424, 23.827], [7.419, 7.202, 22.437], [9.092, 0.638, 20.611], [0.418, 9.926, 22.243], [0.17, 5.733, 18.459], [0.419, 1.953, 22.438], [5.67, 7.53, 24.251], [0.419, 4.676, 22.245], [5.856, 6.943, 18.842], [9.166, 9.969, 24.199], [7.638, 0.421, 18.476], [2.073, 5.848, 20.418], [0.313, 8.228, 18.544], [9.167, 2.277, 24.251], [5.5, 0.48, 16.798], [3.919, 8.674, 23.828], [7.417, 1.952, 22.437], [5.882, 1.662, 18.598], [5.668, 6.088, 22.729], [7.522, 5.794, 19.114], [0.335, 3.126, 18.356], [5.313, 8.022, 17.102], [4.175, 8.587, 14.777], [2.168, 7.528, 24.254], [9.215, 8.628, 20.409], [5.667, 0.839, 22.727], [9.168, 7.528, 24.253], [5.852, 0.578, 20.543], [2.411, 8.594, 19.815], [3.916, 4.674, 22.246], [0.521, 9.611, 20.064], [7.418, 9.925, 22.242], [1.927, 6.957, 18.467], [3.916, 9.924, 22.244], [3.971, 6.052, 18.585], [2.166, 9.97, 24.202], [2.168, 0.839, 22.728], [0.419, 7.203, 22.438], [9.168, 0.84, 22.726], [5.668, 2.279, 24.252], [5.668, 4.72, 24.204], [5.43, 3.273, 19.981], [9.433, 5.934, 20.666], [7.418, 3.424, 23.828], [3.918, 1.952, 22.438], [8.252, 6.984, 16.918], [3.918, 7.201, 22.441], [7.416, 4.675, 22.244], [2.165, 4.719, 24.204], [7.247, 4.222, 20.208], [9.168, 6.089, 22.729], [7.466, 9.726, 20.174], [5.277, 2.897, 17.033], [9.196, 3.322, 20.421], [2.088, 1.872, 18.869], [3.778, 4.534, 20.126], [9.168, 4.718, 24.201], [0.404, 0.603, 18.722], [9.226, 1.872, 19.014], [5.669, 9.97, 24.201], [0.374, 4.486, 20.131], [9.134, 7.106, 18.972], [3.918, 3.424, 23.829], [9.693, 7.874, 13.398], [10.402, 6.012, 15.17], [7.51, 2.896, 18.671], [0.92, 3.504, 15.222], [5.806, 6.863, 13.686], [3.935, 0.928, 18.944], [4.123, 6.226, 15.509], [0.256, 4.604, 16.46], [2.22, 9.441, 13.232], [7.03, 10.575, 12.578], [9.084, 2.665, 11.871], [2.104, 0.53, 20.617], [2.071, 3.251, 20.408], [4.134, 1.595, 15.919], [4.197, 4.624, 16.87], [2.681, 8.049, 16.98], [7.444, 8.338, 18.716], [3.302, 3.614, 18.344], [0.96, 8.53, 11.861], [8.301, 9.384, 13.532], [7.244, 9.311, 16.613], [2.539, 4.698, 13.675], [8.722, 10.227, 15.109], [9.596, 10.306, 12.118]]}, "run_times": ["melt and quench of 2 cells with the learned potential PET-MAD, 64 runs (168 atoms): 2,176 to 6,065 s each on 4 vCPUs (AMD EPYC, Intel Xeon).", "r²SCAN relaxation in VASP, 128 runs (168 atoms): 936 to 8,833 s each on 16 vCPUs (AMD EPYC, Intel Xeon).", "HSE06 single point in VASP, 4 runs (168 atoms): 1,689 to 2,091 s each on 16 vCPUs (AMD EPYC)."]}